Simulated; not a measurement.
{"film": "amorphous Nb₂O₅", "guest": "Ti", "method": "Plane-wave PAW DFT in our DFT code, at Γ, in fixed periodic cells with one added atom of the guest. Many starts were proposed by a learned potential, and r²SCAN found every structure here, with a cutoff of 330 eV, coarse grids and a held total spin. Energies are single points at those structures, with a free spin and the program's search for lower electronic states, in r²SCAN, r²SCAN+rVV10 and PBEsol at 570 eV, and in HSE06 and DD-PBE0 at 510 eV. (The cutoffs are smooth, and the program's warnings quote their upper ends, 10% higher.) Another method may prefer another site, spin or path than r²SCAN's. DD-PBE0 is PBE0 with 1/ε∞ of exact exchange, here 0.21. A full shell with a wide gap was tested for a magnetic state only in r²SCAN. There is no spin–orbit coupling, and no thermal or zero-point term. A cell's highest filled and lowest empty Kohn–Sham levels are given where they lie at the guest, shifted for its images, which can put them outside the gap.", "cells": "The film is modelled by 6 periodic cells, with no surface, which were chosen from 8 for a low energy and a wide gap. First the learned potential PET-MAD-S 1.6 quenched them from the melt at a median rate of about 60 K/ps, with springs to keep hot anions from pairing. r²SCAN, in an earlier build of our DFT code, then aged each by keeping whichever of over 100 local disturbances lowered it, and r²SCAN+rVV10 relaxed it to zero stress. This record uses 2 of them.", "check_against_measurements": "We found no measured energy of solution or charge level to check these against. Ten ions' bonds in silica, two silicate glasses and As₂Se₃ were a mean of 3.7% from those in X-ray absorption, and mostly too long, which missed our mark of 3%. The measured ions have compensating charges nearby, which these lack, and six are in a glass of another composition.", "known_errors": "Cells scatter by a median 0.14 eV, and in 10 trials another seed's first search moved the stablest energy by a mean of 0.15 eV (each about 6% of a typical one), and at worst by 0.65 eV. In cells four times as large, 9 energies at charge +1 moved by a mean of 0.02 eV (about 1%), 16 at +2 by 0.10 eV (2%), and 10 at higher charges by 0.25 eV (5%), and at worst by 0.53 eV. About a tenth of charged sites have a potential that is centred away from the guest, and can be further off. VASP's r²SCAN, at the same structures, differed from 21 energies of solution by a mean of 0.04 eV (1.5%). A search twice as hard found a site over 0.1 eV lower for 16 of 81 charges, and ended that much higher for 3. Real films have rarer and deeper sites, and other defects, than a few small cells do, and their density may differ.", "film_alone": {"atoms_in_a_cell": {"Nb": 30, "O": 75}, "density_g_per_cm3": 4.68, "r²SCAN_permittivity_at_Γ_as_a_median_of_three_cells": {"static": 28.26, "optical": 4.8}, "gap_at_Γ_eV": {"r²SCAN": 3.12, "r²SCAN+rVV10": 3.12, "PBEsol": 2.72, "HSE06": 4.12, "DD-PBE0": 4.53}}, "definitions": "An energy of solution is that of moving one atom from its own crystal (hcp Ti, relaxed in each semilocal method on a dense mesh), or from the vacuum, to the lowest site found in a cell. Any electrons go to or from the middle of that method's gap. A real contact sets another Fermi level, and each eV higher adds the charge × 1 eV, so a negative energy needn't mean that the metal dissolves. A charge is the whole cell's, and needn't be the guest's oxidation state. Its images are corrected by Kumagai and Oba's scheme. Charges from 0 to +4 were tried. A learned potential relaxed over 100 starts in a cell, in its voids and its bonds, and at each charge r²SCAN relaxed the lowest few and some others. In cell 1 r²SCAN also started from low sites found there for Ru. In cell 2 r²SCAN also started from low sites found there for Ru. The guest replaces no atom, so a slow reaction with the film could end lower. A charge has values only if r²SCAN leaves no loose electron, hole or spin in the film in at least half of the cells, though the film's own bonds may take up or give a pair of electrons. A level under 0 or over the gap lies in a band. Two of the film's atoms count as bonded up to 0.33 Å over their covalent radii's sum, unless both are Si, Ge, B or P and they share two or more N, O or C neighbours. A bond is listed as broken or made only if their distance also changes by over 0.5 Å, and a metal's contacts with metals, Si or Ge aren't listed.", "stablest_charge_at_mid-gap": {"r²SCAN": "+4", "r²SCAN+rVV10": "+4", "PBEsol": "+4", "HSE06": "+4", "DD-PBE0": "+4"}, "its_mean_energy_of_solution_eV": {"from_its_crystal": {"r²SCAN": -8.4, "r²SCAN+rVV10": -8.47, "PBEsol": -7.58}, "from_the_free_atom": {"r²SCAN": -13.05, "r²SCAN+rVV10": -13.35, "PBEsol": -13.4, "HSE06": -13.36, "DD-PBE0": -13.31}}, "references'_moments_μB": {"the_free_atom": {"r²SCAN": 4.0, "r²SCAN+rVV10": 4.0, "PBEsol": 4.0, "HSE06": 2.0, "DD-PBE0": 2.0}}, "methods_agree_on": {"the_sign_from_its_crystal": true, "the_sign_from_the_free_atom": true}, "by_charge": {"+4": {"mean_from_its_crystal_eV": {"r²SCAN": -8.4, "r²SCAN+rVV10": -8.47, "PBEsol": -7.58}, "mean_from_the_free_atom_eV": {"r²SCAN": -13.05, "r²SCAN+rVV10": -13.35, "PBEsol": -13.4, "HSE06": -13.36, "DD-PBE0": -13.31}, "r²SCAN_lowest_sites": {"cell 1": {"from_its_crystal_eV": -8.25, "charge_correction_in_that_eV": 0.69, "film's_bonds_changed": {"broken": {"Nb–O": 11}, "made": {"Nb–O": 7}}, "neighbours_Å": "O 1.73, O 1.84, O 1.99, O 2.01, O 2.17", "guest's_Bader_charge_e": 2.34, "cell's_moment_μB": 0, "atoms_within_3.6_Å_of_the_guest_xyz": "O 1.51 -0.38 0.75; O -0.28 -1.25 -1.32; O 0.83 1.18 -1.37; O -0.70 1.72 0.76; O -0.60 -0.29 2.06; O -1.50 -2.44 0.98; O -2.94 0.09 0.86; Nb -0.88 1.41 2.91; O -1.45 2.61 -1.66; O 2.30 2.47 0.73; Nb -2.34 -1.34 2.21; Nb 2.78 1.88 -1.01"}, "cell 2": {"from_its_crystal_eV": -8.55, "charge_correction_in_that_eV": 0.65, "film's_bonds_changed": {"broken": {"Nb–O": 18}, "made": {"Nb–O": 12}}, "neighbours_Å": "O 1.81, O 1.83, O 1.88, O 1.91, O 2.14", "guest's_Bader_charge_e": 2.32, "cell's_moment_μB": 0, "atoms_within_3.6_Å_of_the_guest_xyz": "O 0.99 -1.36 -0.68; O -1.81 -0.17 -0.24; O 0.48 1.81 -0.15; O 0.34 0.38 1.84; O -0.29 0.37 -2.09; O -1.21 -2.87 -0.01; Nb 1.01 2.52 1.55; Nb 0.59 -1.91 -2.46; Nb -2.37 0.62 -2.11; O 2.17 1.34 -2.00; Nb 0.48 2.23 -2.33; Nb -2.91 -2.00 0.06; O 1.33 -2.77 1.74"}}}}, "charges_with_no_value": {"0": "In r²SCAN an electron lies in the film, away from the guest, in most or all of the cells.", "+1": "In r²SCAN an electron lies in the film, away from the guest, in most or all of the cells.", "+2": "In r²SCAN an electron lies in the film, away from the guest, in most or all of the cells.", "+3": "In r²SCAN an electron lies in the film, away from the guest, in most or all of the cells."}, "doubts": ["Some of these results are doubtful; see the notes after them."], "notes_on_the_results": {"doubts": ["At charge +4 in cell 2, the film ends 0.43 eV lower in r²SCAN once the guest is taken out again, and that gain isn't counted."]}, "run_times": ["the guest's starting places, by geometry alone, 2 runs: 8 to 10 s each on 4 vCPUs (AMD EPYC 9755).", "relaxations with a learned potential, and not DFT, 20 runs (106 atoms): 4 to 24 s each on one shared H100.", "relaxations at each charge, in r²SCAN at the searches' cutoff, in our DFT code, 2 runs (106 atoms): 96 to 114 s each on one H100.", "relaxations at each charge, in r²SCAN at the searches' cutoff, in our DFT code, 6 runs (106 atoms): 33 to 212 s each on 4 vCPUs (AMD EPYC, AMD EPYC 9755).", "single points in r²SCAN, then r²SCAN+rVV10, then PBEsol, with the search for lower states, in our DFT code, 6 runs (105 to 106 atoms): 90 to 475 s each on 8 vCPUs (AMD EPYC, AMD EPYC 9755, Intel Xeon).", "single points in HSE06, then DD-PBE0, with the search for lower states, in our DFT code, 2 runs (105 atoms): 14 to 19 s each on one H200.", "relaxations of the film with the guest taken out, in r²SCAN at the searches' cutoff, in our DFT code, 2 runs (105 atoms): 277 to 302 s each on 4 vCPUs (AMD EPYC 9755).", "single points in r²SCAN, with the search for lower states, in our DFT code, 2 runs (105 atoms): 303 to 317 s each on 8 vCPUs (AMD EPYC 9755).", "single points in HSE06, then DD-PBE0, with the search for lower states, in our DFT code, 4 runs (106 atoms): 16 to 33 s each on one H100.", "the free atom in r²SCAN, in our DFT code (1 atoms): 245 s on 8 vCPUs (AMD EPYC).", "the free atom in r²SCAN+rVV10, in our DFT code (1 atoms): 95 s on 8 vCPUs (AMD EPYC).", "the free atom in PBEsol, in our DFT code (1 atoms): 60 s on 8 vCPUs (AMD EPYC).", "the free atom in HSE06, in our DFT code (1 atoms): 80 s on 8 vCPUs (AMD EPYC).", "the free atom in DD-PBE0, in our DFT code (1 atoms): 127 s on 8 vCPUs (AMD EPYC 9755).", "the guest's own crystal, relaxed in r²SCAN, in our DFT code (2 atoms): 14 s on 8 vCPUs (AMD EPYC).", "the guest's own crystal, relaxed in r²SCAN+rVV10, in our DFT code (2 atoms): 18 s on 8 vCPUs (AMD EPYC).", "the guest's own crystal, relaxed in PBEsol, in our DFT code (2 atoms): 10 s on 8 vCPUs (AMD EPYC)."]}